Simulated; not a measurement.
{"formula": "Rb2S", "space_group": "Fm-3m", "property": "relaxed structure and ground state", "method": {"name": "revPBE", "program": "dft", "in_general": "The crystal is relaxed with density functional theory in a plane-wave PAW code, using revPBE, a GGA functional, with spin. DFT starts from a learned potential's guess (PET-MAD or PET-OMat) where that lies near the starting structure, and from the starting structure too where the guess goes far. A few collinear magnetic orders are tried wherever a moment survives, and the relaxation keeps the starting symmetry unless such an order lowers it. All this is at 0 K, for perfectly ordered crystals, without zero-point energy, spin–orbit coupling, a Hubbard U or long-range dispersion forces."}, "values": {"volume_Å3_per_atom": 42.36, "density_g_per_cm3": 2.65, "formation_energy_eV_per_atom": -0.969, "band_gap_eV": 2.07, "least_direct_gap_eV": 2.35, "magnetic_order": "none"}, "structure": {"cell": {"a": 7.981}, "sites": [["Rb", "8c", 0.25, 0.25, 0.25], ["S", "4a", 0, 0, 0]], "relaxed_in": "revPBE", "starting_structure": "a measured one from the Crystallography Open Database", "before_relaxation": {"space_group": "Fm-3m", "cell": {"a": 7.65}, "sites": [["Rb", "8c", 0.25, 0.25, 0.25], ["S", "4a", 0, 0, 0]]}}, "measured": ["Measured at an unlisted temperature: a = 7.650 Å (Wyckoff, Crystal Structures, volume 1, 1963; COD 9009068). The relaxed volume is 13.6% larger."], "notes_on_the_results": {"notes": ["Relaxed Rb₂S: space group Fm-3m, 3 atoms in the primitive cell, 42.36 Å³ per atom, 2.65 g/cm³", "Neighbours: Rb has 4 S at 3.46 Å [RbS₄ tetrahedron]. S has 8 Rb at 3.46 Å [SRb₈ cube]. The shortest Rb–Rb distance is 3.99 Å.", "Formation energy: −0.969 eV per atom, from bcc Rb (space group Im-3m) and orthorhombic S₈ (space group Fddd).", "Magnetism: no moments survive from a start with parallel spins.", "Band gap (revPBE): 2.07 eV, indirect, from X to Γ. The least direct gap is 2.35 eV, at Γ."]}, "run_times": {"this_calculation": ["revPBE single point (3 atoms, 5×5×5 k-mesh, spin-polarised): 3 s on 4 vCPUs (AMD EPYC).", "revPBE relaxation, 2 runs (3 atoms): 3 s (7×7×7 k-mesh, 2 steps) and 4 s (5×5×5 k-mesh, 5 steps) on 4 vCPUs (AMD EPYC).", "revPBE single point with band energies, 2 runs (3 atoms, 4×4×4 k-mesh): 3 s (bands at 33 k-points) and 3 s (bands at 6 k-points) on 4 vCPUs (AMD EPYC).", "Together these used 64 vCPU-seconds."]}}